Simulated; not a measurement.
{"formula": "CsLiSeO4", "space_group": "P31c", "property": "lattice thermal conductivity", "of": {"temperature_K": 600}, "method": {"name": "the phonons' Boltzmann equation with three-phonon, four-phonon and isotope scattering, and wave-like tunnelling between branches, on forces from r²SCAN", "program": "The DFT code, phono3py 4.13 and FourPhonon 1.3, with our own scripts for the force constants", "known_error": "In our tests near 300 K, some in PBEsol, crystals that were too anharmonic for this method or had imaginary modes came out at 0.3 to 4 times the measured value."}, "notes": ["The crystal is taken as perfectly ordered, and any mixing of its elements on one kind of site, as in a solid solution, would usually lower the conductivity, and greatly if their masses differ widely.", "An element's sites are numbered in the order in which the structure lists them.", "Wavevectors q are in the reciprocal axes of the conventional cell.", "The remaining notes are on the crystal's structure and ground state.", "The gap in r²SCAN is typically 20 to 30% too narrow, by our tests."], "caution": "Some of these results are doubtful; see the notes after them.", "structure": {"cell": {"a": 5.565, "c": 9.365}, "sites": [["Cs", "2a", 0, 0, 0], ["Li", "2b", "1/3", "2/3", 0.1808], ["Se", "2b", "1/3", "2/3", 0.7941], ["O", "2b", "1/3", "2/3", 0.9697], ["O", "6c", 0.0347, 0.411, 0.7374]], "relaxed_in": "r²SCAN", "starting_structure": "a calculated one, made by putting other elements into a structure from the Materials Project or the Crystallography Open Database and relaxing it with the learned potential PET-OMat"}, "values": {"conductivity_W_per_m_K": null}, "ground_state": {"method": "r²SCAN", "program": "dft", "energy_above_hull_meV_per_atom": 0, "magnetic_order": "none"}, "notes_on_the_results": {"notes": ["The conductivity isn't settled, since at 600 K the calculated widths of its phonons are on average 42.5% of their frequencies, counting none as over 100%, and we trust this perturbation theory only up to 8%. Without four-phonon scattering, whose calculated rates are unsure once they are so high, the mean width would be 9.8%. The fitted force constants give no imaginary phonon.", "The solution itself came to 0.66 W/(m K), as a mean over directions. That and the figures below may be far off, and count as no values. In our tests, crystals that were too anharmonic mostly came out at 0.4 to 0.9 times their measured conductivities, but CuI at 4 times. The force constants were fitted to the forces in 100 randomly displaced supercells, with Born charges found by perturbation theory with r²SCAN.", "By direction, the solution came to 0.67 W/(m K) in the plane of a and b, and 0.65 along c.", "The heat capacity is 2.11 MJ/(m³ K). In displacements as large as classical thermal motion's, the cubic forces are 25% of the harmonic ones. The strongest bonds set that figure, which says little of a loosely held atom. Over all the modes, most of which carry little heat, the phonons' widths are on average 42.5% of their frequencies, and would be 9.8% without four-phonon scattering. Four-phonon collisions make 59% of the scattering of those that carry the heat.", "Half of the heat is carried by phonons below 39 cm⁻¹, and nine tenths below 395, in a spectrum that reaches 923 and whose widest gap runs from 485 to 862. Half is carried by free paths of over 0.47 nm, in modes that hold 1.7% of the heat capacity. Half is carried by phonons that are faster than 1.7 km/s, and half by those that live longer than 0.30 ps. These medians follow whichever modes still carry the heat, so more scattering can raise them.", "By frequency, in steps of 50 cm⁻¹ from zero, the shares of the heat are 59, 10, 6, 3, 0, 0, 5, 8 and 5%, with 4% above 450. By branch, counted from the lowest at each wavevector, the first 6 carry 14, 31, 14, 2, 1 and 1%, and the other 36 together 37%.", "These are the 8 modes with the largest shares of the heat on this mesh of 605 wavevectors, each with its number of equivalent wavevectors, its frequency, speed and lifetime, and their joint share: branch 2 at q = (1/11, 0, 0), ×6, 15 cm⁻¹, 2.3 km/s, 5.1 ps, 9.1%; branch 2 at q = (1/11, 0, 1/5), ×12, 19 cm⁻¹, 2.2 km/s, 2.1 ps, 6.7%; branch 3 at q = (0, 0, 1/5), ×2, 29 cm⁻¹, 3.8 km/s, 2.1 ps, 4.8%; branch 3 at q = (1/11, 0, 1/5), ×12, 36 cm⁻¹, 3.3 km/s, 0.34 ps, 2.6%; branch 1 at q = (0, 0, 1/5), ×2, 16 cm⁻¹, 2.1 km/s, 3.1 ps, 2.2%; branch 2 at q = (0, 0, 1/5), ×2, 16 cm⁻¹, 2.1 km/s, 3.1 ps, 2.2%; branch 1 at q = (1/11, 0, 1/5), ×12, 16 cm⁻¹, 1.9 km/s, 0.70 ps, 1.9%; branch 2 at q = (1/11, 1/11, 0), ×6, 24 cm⁻¹, 2.0 km/s, 1.2 ps, 1.4%. The modes nearest Γ also stand for the longer waves that the mesh misses, so their shares, and those of the lowest frequencies, depend on the mesh. The four-phonon rates are sampled at random, so the lifetime and share of a mode that is scattered mostly that way can be far off.", "It would be 29% higher without four-phonon scattering, the same with one isotope of each element, and the same by relaxation times, which treat every collision as resisting the flow. Tunnelling between modes gives 88% of it, or 0.59 W/(m K), which is left out of the shares of the heat above. In grains of 100 nm, whose walls scatter every phonon, it is 0.66 W/(m K), or 100% as much. That includes 0.59 W/(m K) of tunnelling, which was calculated again with the walls' scattering added to the modes' widths. Of the heat in those grains, tunnelling aside, half is carried below 41 cm⁻¹ and nine tenths below 396, and the lowest three branches carry 58%. With tunnelling, the conductivity within such a grain is 0.67 W/(m K) along a, 0.67 along b and 0.64 along c. Tunnelling isn't calculated again for the mean values without four-phonon scattering and with one isotope of each element, but is held at 0.59 W/(m K).", "By the fitted force constants, the lowest optical mode at Γ is 48 cm⁻¹, with 54% of its kinetic energy on Cs and 41% on O (31% on O2 and 10% on O1); and the lowest mode of the waves that double the cell, at A, is 36 cm⁻¹, moving the atoms mostly perpendicular to c, with 50% of its kinetic energy on Cs, 24% on O (23% on O2) and 24% on Se. Under 40 cm⁻¹ the fit can be off by tens of cm⁻¹, and can hide a weak instability. A mode can be low because its atoms are heavy, so these shares needn't show which atom is held most loosely.", "At 600 K its phonons are strongly damped. Heat then also shifts their frequencies, which is left out, and can change the value by a third or more. The widths and the four-phonon share may be too high, and the conductivity too low, since the crystal has stiff bonds, with phonons up to 923 cm⁻¹, and where such bonds swing, as in a molecular ion, this method can overstate four-phonon scattering.", "A separate calculation of its harmonic spectrum, by frozen waves, found no imaginary mode at its own wavevectors."]}, "run_times": {"this_property": ["Drawing of randomly displaced supercells: 1 s on 4 vCPUs (AMD EPYC).", "r²SCAN single point, 86 runs: from 5 s (70 atoms, 4 k-points) to 24 s (56 atoms, 2×2×2 k-mesh) on 16 vCPUs, summing to 20 min.", "r²SCAN single point, 18 runs (42 atoms): from 22 s (6 k-points) to 47 s (2×2×2 k-mesh) on 4 vCPUs (Intel Xeon), summing to 9.7 min.", "r²SCAN DFPT permittivity and Born charges with their ground state (14 atoms, 48 k-points, further k-points of its own for the field's response): 21 s on 16 vCPUs (Intel Xeon).", "phono3py and FourPhonon, phonon Boltzmann transport with three-phonon scattering and randomly sampled four-phonon processes, after a fit of force constants to given forces (14 atoms, 605 three-phonon q-points): 3.6 min on 16 vCPUs (Intel Xeon).", "Together these used 7.1 vCPU-hours."]}}